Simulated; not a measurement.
{"property": "capture of carriers at a defect's level", "host": "β-Si₃N₄", "formula": "Si3N4", "space_group": "P6_3/m", "defect": "Ge on a site of Si next to Mg on a site of Si", "symbol": "Ge_Si–Mg_Si", "level": "(+1/0)", "series": ["Capture at the levels of Ge_Si–Mg_Si in β-Si₃N₄", "Capture at the (+1/0) level of Ge_Si in β-Si₃N₄, alone and with a neighbouring defect", "Capture at the (+1/0) level of Mg_Si in β-Si₃N₄, alone and with a neighbouring defect"], "method": "Every value is calculated by DFT, and not measured, in our plane-wave PAW DFT code. Each is under its method's name: the screened hybrid HSE06; DD-r²SCAN, which is r²SCAN with a share of 1/ε∞ = 0.248 of unscreened exact exchange; the middle-range hybrid HISS; or plain r²SCAN, whose gap is too narrow. The cell has 168 sites, on r²SCAN's lattice, with one mean-value k-point and smooth cutoffs centred on 480 eV (HSE06 and HISS) and 510 eV (DD-r²SCAN and r²SCAN). Each charge's start came from a search of many sites, shapes and spins in r²SCAN and HSE06, on an earlier build. HSE06 relaxed those starts. To find two states that a downhill path joins, one charge's structure is then given the other charge and relaxed. Each method relaxed both states at those spins, and followed each along the line through the minima, with closed shells kept unpolarised. Lower electronic states were searched for at both minima's structures, and not at the other points. The points take a looser SCF tolerance than the default, which moved a test's energy by under 0.2 meV. Where the carrier leaves its orbital on the defect, the difference of the two curves is extended as a straight line. Levels have Kumagai and Oba's correction (Phys. Rev. B 89, 195205), and count from that method's own band edges. The ions beyond the cell are added, as a second vibration that a point charge displaces, to the relaxation energies, Huang–Rhys factors, light, barriers and cross-sections. Cross-sections follow Alkauskas, Yan and Van de Walle (Phys. Rev. B 90, 075202), on each method's anharmonic curves. All take HSE06's electron–phonon coupling with the bands within 26 meV of the edge, uncorrected for the cell's charge, and a point charge's Sommerfeld factor at HSE06's harmonic mean mass. That analysis is by our own code. There is no spin–orbit coupling, dispersion term, vibrational entropy or narrowing of the gap by vibrations.", "lab_check": {"result": "This kind missed most of the marks that were set before it was compared with measurements. Only its levels passed. The figures are HSE06's, mostly for Si, Ge and GaN, and no gate oxide or silicon nitride was checked.", "levels": "Passed in HSE06 and DD-r²SCAN, and missed in the other two. 55 of 57 were found, and missed by 0.13 eV on average (10% of the gap), and by up to 0.67. DD-r²SCAN's missed by 0.13, HISS's by 0.18 and r²SCAN's by 0.28. Differences within a host missed by 0.14 eV, which is 90% of their mean size, though those over 0.2 eV had the right sign in 93% of pairs. The only three in oxides (Ga₂O₃ and ZnO) were all about 0.4 eV too shallow (34 to 71% of their depth). HSE06's gaps of GaN and AlN are 8% too narrow, and the other hybrids' 5 to 16% too wide. Oxides' gaps may be further off.", "relaxation_energies": "Missed. 20 were too large by 0.17 eV on average (53% of the measured mean), as an offset and not a factor, and the other hybrids' were larger still. In GaN about 0.07 eV of that comes from how the measured ones are defined. Changes within a host were good to 28%, and those over 0.1 eV had the right sign in 96% of pairs. Ten phonon energies were 37% too low, largely as they leave out the ions beyond the cell.", "light": "Missed. All 16 energies were too low, by 0.45 eV on average (17%; DD-r²SCAN's missed by 12% and HISS's by 11%) and by up to 1.3 in ZnO, though changes over 0.2 eV within a host all had the right sign. Ten widths in GaN were within 11% on average, but their order was unreliable.", "cross_sections": "Missed badly. 30 of 44 got a value. The 16 that release under three times their relaxation energy were off by a median factor of 10, and by up to 10⁵. The other 14 were off by a median factor of about 6,000, and by up to 10¹⁰ or more, nearly all too low, as were all 7 at attractive centres.", "barriers": "Missed. The cross-sections' own had a value for only 11, which missed by 0.02 eV on average, or as much as their size. Of the 16 classical barriers on the curves, 8 were under 0.1 eV, and the rest were 0.12 to 2.3 eV. So a high barrier or a small cross-section here doesn't show that the real capture is slow."}, "known_error": "A random sample, of 69 levels of 25 defects, was repeated in HSE06 in a cell about twice as large, at one k-point. In gaps over 2 eV the levels moved by 0.3% of the gap on average, the relaxation energies by 1.5% of their mean and the barriers by 5% of theirs. In narrower gaps those were 1.3%, 7% and 27%, the last mostly in a few cases. Cross-sections typically moved under twofold, but at worst by over 10⁵ (in Ge). By the later, fuller set of those repeats, about one in nine distances between the minima, and one in seven Huang–Rhys factors, moved by 10% or more. Searching 26 crossings in all coordinates changed their barriers by about 20% of their mean, and lowered 5 by over 0.1 eV. In a small cell, VASP's HSE06 repeated 172 sums of the two relaxation energies to 0.3% of their mean in the wider gaps, and to 0.5% in the narrower. In one more it ended in another electronic state, and was 55% higher. A barrier that rests on an extended curve is rough. Searching 61 defects again, with three times the random moves, found a lower state at 7 of their 183 stable charges (4%).", "definitions": "Q is the mass-weighted distance along the straight line from the higher charge's minimum (x = 0) to the lower's (x = 1). A charge's relaxation energy is its energy at the other's structure above its own minimum. Its phonon energy is from the cell's curvature along Q about that minimum, and its Huang–Rhys factor counts the phonons in its relaxation. A barrier on the curves is the least classical energy at which the two states meet, with the carrier at its band's edge. Tunnelling or a crossing off the line can make a real activation energy far lower, and a repulsive centre's field adds to it. Marcus's is (released − λ)²/4λ, for the mean relaxation energy λ, where the two are within twofold. A capture is inverted if it releases more than the final charge's relaxation energy. Light's energies are vertical ones, between the level and that band's edge. They're given where they lie in the gap and both charges keep the carrier on the defect, and don't show that it glows. A width is at half height, for a Gaussian. It takes one vibration along the line for all those in the cell, and so is narrower than they would give wherever soft and stiff ones both take part. A cross-section is for direct capture by many phonons alone, into one final structure, and is the coefficient over √(3kT/m), with the density-of-states mass. It leaves out capture through excited or hydrogen-like states, other vibrations, Auger capture and light, so a real one can be far larger. The carrier is taken to be in its band, though many oxides trap holes by themselves. A host's atom between the sites, with an empty site beside it, has sometimes just swung aside by about 1 Å, with its bonds whole. A small v is a vacancy.", "band_gap_eV": {"HSE06": 5.77, "DD-r²SCAN": 6.95, "HISS": 6.62, "r²SCAN": 4.99}, "level_above_valence_band_eV": {"HSE06": 0.03, "DD-r²SCAN": 0.59, "HISS": 0.47}, "distance_between_the_minima_u½Å": {"HSE06": 1.19, "DD-r²SCAN": 1.26, "HISS": 1.28}, "longest_move_of_an_atom_Å": {"HSE06": 0.11, "DD-r²SCAN": 0.12, "HISS": 0.13}, "part_of_each_relaxation_energy_from_ions_beyond_the_cell_eV": 0.21, "states": [{"charge": 1, "net_spin_μB": 1, "structure_in_HSE06": "One Ge lies on a 4-fold site of Si, with 4 N at 1.79 to 1.93 Å. One Mg lies on a 4-fold site of Si, with 4 N at 1.90 to 2.05 Å. Those two atoms are 3.15 Å apart. Of the host's other atoms, these have drawn together: N–N from 2.91 to 1.56 Å.", "relaxation_is_a_rough_one_from_an_extended_curve_in": "HSE06, DD-r²SCAN and HISS", "relaxation_energy_eV": {"HSE06": 0.52, "DD-r²SCAN": 0.71, "HISS": 0.88}, "phonon_energy_meV": {"HSE06": 46, "DD-r²SCAN": 57, "HISS": 60}, "Huang_Rhys_factor": {"HSE06": 8.4, "DD-r²SCAN": 10.0, "HISS": 13.0}}, {"charge": 0, "net_spin_μB": 0, "structure_in_HSE06": "One Ge lies on a 4-fold site of Si, with 4 N at 1.79 to 1.93 Å. One Mg lies on a 4-fold site of Si, with 4 N at 1.91 to 2.10 Å. Those two atoms are 3.17 Å apart. Of the host's other atoms, these have drawn together: N–N from 2.91 to 1.56 Å.", "relaxation_energy_eV": {"HSE06": 0.79, "DD-r²SCAN": 0.96, "HISS": 1.03}, "phonon_energy_meV": {"HSE06": 60, "DD-r²SCAN": 65, "HISS": 67}, "Huang_Rhys_factor": {"HSE06": 11.0, "DD-r²SCAN": 13.0, "HISS": 14.0}}], "electron_capture": {"reaction": "Ge_Si–Mg_Si(+1) + e⁻ → Ge_Si–Mg_Si(0)", "centre": "attractive", "energy_released_eV": {"HSE06": 5.73, "DD-r²SCAN": 6.36, "HISS": 6.15}, "barrier_on_the_curves_eV": {"HSE06": "over 2.5", "DD-r²SCAN": "over 2.5", "HISS": "over 2.5"}, "Marcus's_barrier_eV": {"HSE06": "over 2.5", "DD-r²SCAN": "over 2.5", "HISS": "over 2.5"}, "emitted_light_eV": {"HSE06": 4.94, "DD-r²SCAN": 5.4, "HISS": 5.13}, "its_width_at_0_K_eV": {"HSE06": 0.62, "DD-r²SCAN": 0.65, "HISS": 0.67}, "doubts_on_the_cross_section": "In HSE06 the capture releases over three times its relaxation energy, where one vibration gives far too little, and other routes usually take over. An attractive centre often captures much faster through its hydrogen-like states.", "direct_multiphonon_cross_section_at_300_K_cm²": {"HSE06": "under 1e-24", "DD-r²SCAN": "under 1e-24", "HISS": "under 1e-24"}, "in_HSE06": {"coupling_eV_per_u½Å": 0.0066, "coupling_taken_at": "Ge_Si–Mg_Si(+1)", "Sommerfeld_factor_at_300_K": 14.0}}, "hole_capture": {"reaction": "Ge_Si–Mg_Si(0) + h⁺ → Ge_Si–Mg_Si(+1)", "centre": "neutral", "energy_released_eV": {"HSE06": 0.03, "DD-r²SCAN": 0.59, "HISS": 0.47}, "barrier_rests_on_an_extended_curve_in": "HSE06, DD-r²SCAN and HISS", "barrier_on_the_curves_eV": {"DD-r²SCAN": 0.01, "HISS": 0.06}, "Marcus's_barrier_eV": {"HSE06": 0.15, "DD-r²SCAN": 0.02, "HISS": 0.06}, "absorbed_light_that_frees_the_carrier_eV": {"HSE06": 0.83, "DD-r²SCAN": 1.55, "HISS": 1.5}, "doubts_on_the_cross_section": "A value over 4.2e-14 cm² passes what s-wave scattering allows at 300 K, so it only shows that the capture is very fast.", "direct_multiphonon_cross_section_at_300_K_cm²": {"HSE06": 2.1e-15, "DD-r²SCAN": 1.4e-13, "HISS": 3e-14}, "its_range_among_the_hybrids_in_decades": 1.8, "in_HSE06": {"coupling_eV_per_u½Å": 0.2, "coupling_taken_at": "Ge_Si–Mg_Si(+1)", "Sommerfeld_factor_at_300_K": 1.0, "coefficient_at_300_K_cm³_per_s": 2.4e-08, "cross_section_cm²": {"150 K": 1.1e-15, "450 K": 3.6e-15}, "its_activation_energy_near_300_K_eV": 0.03}}, "agreement_between_methods": {"the_level_lies": {"in the gap's lower half": "HSE06, DD-r²SCAN and HISS"}, "the_lower_barrier_on_the_curves_is": {"the hole's": "HSE06, DD-r²SCAN and HISS"}, "the_electron's_capture_is": {"inverted": "HSE06, DD-r²SCAN and HISS"}, "the_hole's_capture_is": {"not inverted": "HSE06, DD-r²SCAN and HISS"}, "range_of_λ_among_the_hybrids_as_percent_of_its_mean": 36}, "atoms_in_HSE06": {"orbital_that_takes_the_carrier": "By Löwdin's projections at x = 0.5 and one k-point, which can make like atoms differ, it has 42% on N7 (mostly p) and 8% on N4 (mostly p), and 14% on the half of the atoms that is furthest from the defect.", "bonds_and_near_distances_that_change_most_Å_from_+1_to_0": ["N7–Mg1 2.030 → 1.935", "Si2–N7 1.736 → 1.664", "N7–Si1 1.737 → 1.668", "N6–Mg1 2.046 → 2.100", "N9–Si2 1.743 → 1.772", "Si1–N8 1.728 → 1.756"], "columns": "atom | place at x = 0, in Å from the defect's middle | move to x = 1, in Å | moments at x = 0 and 1, in μB | Bader charges likewise", "nearest_atoms": ["Ge1 | -1.55 0.27 0.05 | 0.04 0.02 -0.01 | 0.00 0.00 | 2.22 2.22", "Mg1 | 1.55 -0.27 -0.05 | 0.07 0.09 0.02 | 0.02 0.00 | 1.70 1.70", "N1 | -1.58 1.30 1.52 | -0.03 0.00 0.00 | 0.01 0.00 | -2.15 -2.16", "N2 | -2.97 -0.84 -0.03 | 0.03 0.01 0.00 | 0.00 0.00 | -2.16 -2.17", "N3 | -1.42 1.20 -1.50 | -0.05 0.01 -0.02 | 0.02 0.00 | -2.10 -2.12", "N4 | 2.47 -0.64 -1.68 | -0.03 -0.07 -0.01 | 0.03 0.00 | -2.36 -2.38", "N5 | 2.53 -0.59 1.55 | -0.01 -0.07 0.03 | 0.03 0.00 | -2.36 -2.38", "N6 | -0.21 -0.93 0.75 | 0.03 0.00 -0.01 | 0.00 0.00 | -1.39 -1.38", "N7 | 1.26 1.74 -0.04 | -0.02 -0.02 0.00 | 0.60 0.00 | -1.82 -2.38", "Si1 | 1.31 2.60 -1.55 | -0.01 -0.04 0.08 | 0.03 0.00 | 3.19 3.19", "Si2 | 1.29 2.61 1.47 | -0.01 -0.04 -0.07 | 0.03 0.00 | 3.19 3.19", "N8 | 1.34 1.61 -2.96 | 0.00 -0.01 0.02 | 0.00 0.00 | -2.39 -2.39", "N9 | 1.30 1.60 2.88 | 0.01 -0.01 -0.01 | 0.00 0.00 | -2.39 -2.39"]}, "curves_in_HSE06": {"columns": "x | Q in u½Å | the cell's energy in eV above its own minimum, of Ge_Si–Mg_Si(+1) | of Ge_Si–Mg_Si(0). Brackets mark a point that the curve leaves out, as one charge's electrons are changing their state there or before it, and a dash one that wasn't obtained.", "points": ["-2.42 | -2.89 | 2.594 | 6.096", "-1.78 | -2.13 | 1.397 | 4.158", "-1.19 | -1.42 | 0.608 | 2.643", "-0.69 | -0.82 | 0.197 | 1.615", "0.00 | 0.00 | 0.000 | 0.588", "0.25 | 0.30 | 0.020 | 0.335", "0.50 | 0.60 | 0.066 | 0.151", "0.75 | 0.90 | (0.113) | 0.038", "1.00 | 1.19 | (0.161) | 0.000", "1.48 | 1.77 | (0.362) | 0.147", "1.97 | 2.35 | (0.835) | 0.610", "2.45 | 2.93 | (1.632) | 1.411", "2.95 | 3.53 | (2.822) | 2.611"]}, "host_crystal": {"primitive_cell_Å": ["0.0000 0.0000 -2.9061", "3.8027 -6.5865 0.0000", "-7.6055 0.0000 0.0000"], "supercell_matrix": [[0, 2, 1], [0, 1, -1], [-4, -1, 0]], "nearest_image_Å": 13.2, "means_over_directions_in_r²SCAN": {"optical_permittivity": 4.02, "static_permittivity": 7.75, "mean_longitudinal_optical_phonon_meV": 130}, "masses_of_one_band_and_valley_in_HSE06": {"electron": {"density_of_states": 0.71, "harmonic_mean": 0.47}, "hole": {"density_of_states": 1.0, "harmonic_mean": 0.96}}}, "notes_on_the_results": {"notes_with_values_in_HSE06_unless_they_name_another_method": ["In r²SCAN a carrier spread over the cell on relaxing, so there are no values."]}, "run_times": ["HSE06 relaxation and search for lower electronic states in our DFT code, 3 runs (168 atoms): 19 to 23 s each on one H100.", "HSE06 in our DFT code: both charges' relaxations, the points of both curves, and the searches for lower electronic states (168 atoms): 136 s on one H100.", "HSE06 relaxation of the perfect supercell, and band edges in the primitive cell, in our DFT code (168 atoms): 27 s on one H200.", "HSE06 electron–phonon couplings with the band edges in our DFT code (168 atoms): 73 s on one H100.", "DD-r²SCAN in our DFT code: both charges' relaxations, the points of both curves, and the searches for lower electronic states (168 atoms): 178 s on one H100.", "DD-r²SCAN relaxation of the perfect supercell, and band edges in the primitive cell, in our DFT code (168 atoms): 17 s on one H200.", "HISS in our DFT code: both charges' relaxations, the points of both curves, and the searches for lower electronic states (168 atoms): 202 s on one H100.", "HISS relaxation of the perfect supercell, and band edges in the primitive cell, in our DFT code (168 atoms): 37 s on one H200.", "r²SCAN in our DFT code: both charges' relaxations, the points of both curves, and the searches for lower electronic states (168 atoms): 481 s on 32 vCPUs (AMD EPYC 9755).", "r²SCAN relaxation of the perfect supercell, and band edges in the primitive cell, in our DFT code (168 atoms): 12 s on 32 vCPUs (AMD EPYC)."]}